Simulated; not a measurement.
{"formula": "KCe2Cl6", "space_group": "C2/c", "property": "refractive index and optical absorption", "method": {"name": "r²SCAN+U by independent particles, moved to HSE06's gap, without excitons, local fields, phonons or spin–orbit coupling", "program": "dft", "known_error": "We have no test on magnets, and in our tests on 54 other crystals with direct gaps over 1.2 eV, it missed the refractive index measured below the gap by 3% on average."}, "notes": ["Spin–orbit coupling, which is left out, splits a partly filled f shell, and may change the gap and this spectrum markedly.", "The onsets share the error of HSE06's gap. We have no test on such magnets, and in our tests on 44 magnetic insulators of 3d metals HSE06 missed the measured gap by 0.7 eV on average.", "Coordinates of k are in the reciprocal axes of the conventional cell.", "The remaining notes are on the crystal's structure and ground state.", "In our tests on UO₂, CeO₂ and CeF₃, the gap in r²SCAN+U was about 1 to 3 eV too narrow (against the measured gaps in Chen and Kaltsoyannis, J. Phys. Chem. C 126, 11426, 2022; Lukens et al., Chemical Science, 2023; and Itoh et al., Journal of Luminescence, 2009).", "r²SCAN+U can choose the wrong magnetic order, or give one to a crystal that really has none."], "caution": "Some of these results are doubtful; see the notes after them.", "values": {"refractive_index_at_long_wavelengths": 1.94, "electronic_permittivity": 3.76, "refractive_index_at_589_nm": 1.45, "refractive_index_at_589_nm_by_polarisation": {"along c": 0.98, "nearly perpendicular to the ac plane": 1.58, "perpendicular to the bc plane": 1.69}, "birefringence_at_long_wavelengths": 0.674, "birefringence_at_589_nm": 0.712, "abbe_number": null, "onset_of_direct_absorption_at_1_per_μm_eV": 1.26, "onset_above_band_gap_eV": 0.05, "onset_of_direct_absorption_at_10_per_μm_eV": 1.3, "direct_absorption_at_589_nm_per_μm": 3.0, "efficiency_of_an_ideal_solar_cell_0.5_μm_thick_by_direct_absorption_percent": 29.3}, "structure": {"cell": {"a": 17.216, "b": 8.957, "c": 7.994, "beta": 103.61}, "sites": [["K", "4e", 0, 0.1635, 0.25], ["Ce", "8f", 0.2431, 0.0047, 0.8717], ["Cl", "8f", 0.1182, 0.0011, 0.0584], ["Cl", "8f", 0.1712, 0.3133, 0.3379], ["Cl", "8f", 0.1735, 0.3165, 0.8331]], "relaxed_in": "r²SCAN+U (U = 1 eV on Ce)", "starting_structure": "a calculated one from the Alexandria database"}, "ground_state": {"method": "r²SCAN+U", "program": "dft", "energy_above_hull_meV_per_atom": 0, "magnetic_order": "antiferromagnetic", "kind_of_order_is_decided_in_this_method": false}, "notes_on_the_results": {"notes": ["Every transition is moved up by 0.98 eV, which makes the least direct gap 1.26 eV, as in HSE06. The band gap in HSE06 is 1.21 eV, and without phonons nothing is absorbed between the two.", "The transition across r²SCAN+U's least direct gap, at the zone-boundary point k = (0, 0, 0.5), is forbidden or nearly so: its Kane energy 2|p|²/m is under 0.01 eV. No transition at that point up to 3.0 eV higher has a mean Kane energy of 1 eV. But absorption is strong just above that gap, so the transition across the least direct gap doesn't describe the edge.", "Some polarisation reaches 1 per μm at 1.26 eV, and at 1.97 eV all of them do, a spread of 0.72 eV. The first polarisation lies at 3° from c and the last perpendicular to the bc plane, 89° apart.", "Up to 8 eV, the mean ε₂, smoothed by 0.1 eV, has peaks of 4.3 at 1.4 eV, 0.94 at 2.5 eV and 0.29 at 4.0 eV.", "Light of 589 nm lies above the direct gap, so the index there is the real part of a complex one, which we haven't tested and which can change fast with the wavelength. The mean index rises by 0.3308 from 656 to 486 nm, for an Abbe number of 1.4, which doesn't count, since the crystal absorbs at or near those wavelengths.", "Sunlight (AM1.5G) offers 39.6 mA/cm² above the band gap of 1.21 eV, of which a film 500 nm thick on a mirror, with no reflection at its front, absorbs 35.0 by direct transitions. With only the radiative loss of a perfect absorber with that gap, a film's efficiency would be 29.3%. That is as uncertain as the absorption near the edge.", "The shift exceeds the gap that it corrects, so the strength of the absorption near the edge is uncertain. Where that absorption is strong, the index is uncertain too, even at long wavelengths. In a magnet one shift for all transitions is crude, and those within an ion's own shell, which colour many such crystals, are missing. Its magnetic order, with its orbitals, has less symmetry than the given structure, and so adds to any difference between polarisations. Domains, or warmth, would average that part out. r²SCAN+U misplaces the f levels of Ce, so the transitions from or to them are unreliable.", "The remaining notes are on the crystal's structure and ground state.", "The lowest calculated mixture of competing phases rests on the fitted energy of Ce, with which that metal's compounds are usually off by 0.1 eV for each of its atoms, and seldom by over 0.3. Alloys and other metal-rich compounds of Ce are left out in r²SCAN+U, and one of them might lower the mixture.", "The magnetic order is undecided, since the states that were compared may fill their orbitals differently.", "A distortion to a lower symmetry strains the crystal by up to 0.5% and shifts atoms by up to 0.07 Å, which is averaged out in the structure that is given."]}, "run_times": {"this_property": ["HSE06 single point with band energies, with its SCF unconverged (18 atoms, 18 k-points, bands at 6 k-points, spin-polarised): 1.9 min on 32 vCPUs (Intel Xeon).", "HSE06 single point with band energies (18 atoms, 18 k-points, bands at 6 k-points, spin-polarised): 35 min on 32 vCPUs (Intel Xeon).", "r²SCAN+U single point with independent-particle optics, 2 runs (18 atoms, 80 k-points, spin-polarised): 4.0 min (1 k-point for the optics, 72 empty bands) and 94 min (151 empty bands, k·p interpolation between the k-points) on 16 vCPUs.", "Together these used 46 vCPU-hours."]}}